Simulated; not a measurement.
{"formula": "MnAlF5", "space_group": "Cmcm", "property": "orbital make-up of the electronic states", "method": {"name": "r²SCAN+U (U = 1.7 eV on Mn), with Löwdin's projections of the states", "program": "our DFT code", "known_error": "In our tests on eleven compounds of Cr to Ni, VASP's U, which acts on other orbitals than our DFT code's, gave the d states 1 to 9 points more of the valence edge, in one made the lowest empty state another band's, and moved the d states' centre up by up to 0.4 eV and the anion's p down by up to 0.6 in the five where those were compared, while another choice of orbitals often changes a share by 10 to 60% of itself."}, "notes": ["Our DFT code projects the states on free atoms' orbitals, made orthogonal by Löwdin's method, and our own script averages over energy, so counts and shares are approximate.", "A shell's centre is the mean energy of the middle 80% of its filled states, over all its element's atoms, and its marks are the means around their 10% and 90% points. Its count includes its share of the bonds, so a formally empty shell has one too.", "What a shell has below the lowest energy that is counted, as in the 2s bands of N, O and F, is left out, so its count can be short.", "Energies are from the valence-band top, and states are counted down to −12 eV. A shell may have gaps between its marks, so its centre is a mean and needn't be a level. Weight in a distant band can pull a mark far out, and the centre too.", "The U lowers the filled states of the shell that it acts on and raises the empty ones, so these figures depend on its size.", "The shares of the highest filled and the lowest empty state are means over any states that are degenerate with them. Those within 0.3 eV can differ, since a flatter band nearby can outweigh that state.", "The remaining notes are on the crystal's structure and ground state.", "In our tests on five chlorides and bromides, the gap in r²SCAN with a U was up to 1.5 eV too narrow. We have tested no fluoride, whose gap may be several eV too narrow.", "r²SCAN+U can choose the wrong magnetic order, or give one to a crystal that really has none."], "caution": "Some of these results are doubtful; see the notes after them.", "values": {"filled_shells": {"Mn 3d": {"electrons_per_atom": 5.1, "centre_eV": -1.64, "lower_mark_eV": -4.8, "upper_mark_eV": -0.2}, "Al 3p": {"electrons_per_atom": 0.5, "centre_eV": -5.74, "lower_mark_eV": -7.4, "upper_mark_eV": -3.8}, "F 2p": {"electrons_per_atom": 5.7, "centre_eV": -4.32, "lower_mark_eV": -6.4, "upper_mark_eV": -2.7}}, "shares_within_0.3_eV_of_the_valence_band_top_percent": {"Mn 3d": 72, "F 2p": 24, "the rest": 4}, "shares_within_0.3_eV_of_the_conduction_band_bottom_percent": {"Mn 3d": 18, "Al 3p": 3, "F 2p": 2, "the rest": 77}, "shares_of_the_highest_filled_state_percent": {"Mn 3d": 71, "F 2p": 25, "the rest": 3}, "shares_of_the_lowest_empty_state_percent": {"Mn 3d": 11, "F 2p": 1, "the rest": 88}}, "structure": {"cell": {"a": 3.59, "b": 9.897, "c": 9.518}, "sites": [["Mn", "4a", 0, 0, 0], ["Al", "4c", 0, 0.2953, 0.25], ["F", "4c", 0, 0.8079, 0.25], ["F", "8f", 0, 0.1713, 0.1165], ["F", "8f", 0, 0.428, 0.1154]], "relaxed_in": "r²SCAN+U (U = 1.7 eV on Mn)", "starting_structure": "a measured one from the Crystallography Open Database"}, "ground_state": {"method": "r²SCAN+U", "program": "our DFT code", "energy_above_hull_meV_per_atom": 12, "magnetic_order": "antiferromagnetic"}, "notes_on_the_results": {"notes": ["The rest of the states lies in shells that aren't named, such as most elements' outer s, or in no orbital, as between the atoms. At the conduction-band bottom it is so large that the named shells are a poor description. Most metals' empty p shells aren't projected on, so their neighbours' counts and shares take in part of that weight."]}, "run_times": {"this_property": ["Our DFT code, r²SCAN+U single point with density of states (28 atoms, 60 k-points, 594-point k-mesh for the density of states, spin-polarised): 58 s on 16 vCPUs (AMD EPYC)."]}}